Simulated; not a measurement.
{"formula": "BaSrTaN3", "space_group": "C2/c", "property": "effective masses", "method": {"name": "r²SCAN without spin–orbit coupling or phonons, as the bare bands' conductivity masses, averaged over each edge's carriers at 300 K", "program": "The DFT code and BoltzTraP2 26.3.1", "known_error": "In our tests against HSE06 with spin–orbit coupling, r²SCAN's mean masses were 8% off for the electrons of 12 semiconductors and 13% off for the holes of nine, which were mostly too light."}, "notes": ["A carrier's mass is the harmonic mean over directions.", "The distance to the next band is the least at one k-point, among the states within 0.1 eV of the edge.", "Coordinates of k are in the reciprocal axes of the conventional cell.", "The remaining notes are on the crystal's structure and ground state.", "The gap in r²SCAN is typically 20 to 30% too narrow, by our tests."], "values": {"electron_mass_mₑ": 0.64, "electron_masses_by_direction_mₑ": {"at 14° from [101]": 0.51, "along b": 0.73, "at 11° from [10−1]": 0.75}, "electron_density_of_states_mass_mₑ": 0.65, "effective_density_of_conduction_states_at_300_K_per_cm3": 1.3e+19, "conduction_bottom_at": "zone-boundary point k = (0, 1, 0)", "distance_to_the_next_conduction_band_eV": 0.5, "hole_mass_mₑ": 0.66, "hole_masses_by_direction_mₑ": {"at 11° from [10−1]": 0.31, "at 7° from [101]": 0.82, "along b": 13}, "hole_density_of_states_mass_mₑ": 1.3, "effective_density_of_valence_states_at_300_K_per_cm3": 3.5e+19, "valence_top_at": "zone-boundary point k = (0, 1, 0)", "distance_to_the_next_valence_band_eV": 0.31}, "structure": {"cell": {"a": 6.156, "b": 12.045, "c": 5.786, "beta": 101.03}, "sites": [["Ba", "4e", 0, 0.2472, 0.25], ["Sr", "4e", 0, 0.5787, 0.25], ["Ta", "4e", 0, 0.9491, 0.25], ["N", "4e", 0, 0.7885, 0.25], ["N", "8f", 0.2099, 0.0374, 0.4932]], "relaxed_in": "r²SCAN", "starting_structure": "a calculated one from the Alexandria database"}, "ground_state": {"method": "r²SCAN", "program": "dft", "energy_above_hull_meV_per_atom": 56, "magnetic_order": "none"}, "run_times": {"this_property": ["r²SCAN single point with band energies, 5 runs (12 atoms, 45 k-points): from 8 s (bands at 84 k-points) to 13 s (bands at 320 k-points) on 16 vCPUs (AMD EPYC), summing to 52 s.", "BoltzTraP2, band interpolation and Boltzmann transport (12 atoms, 4 bands, 583 irreducible k-points): 10 s on 4 vCPUs (AMD EPYC).", "Together these used 15 vCPU-minutes."]}}